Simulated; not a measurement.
{"formula": "CePa9O20", "space_group": "P-1", "property": "relaxed structure and formation energy", "method": {"name": "r²SCAN", "program": "dft", "known_error": "On compounds of Pa to Cm in our tests, with or without rVV10, it missed over 50 measured formation enthalpies by 0.07 to 0.08 eV per atom and 147 volumes by 2.2% on average. Its competing phases and elements may have used any of our builds. Put on one zero, their energies agreed within 0.13 meV per atom in nine of ten, but about one magnetic run in fifty ended in another state."}, "notes": ["A learned potential took the relaxation's first steps, and DFT finished it. No distortion of lower symmetry was looked for, except any that an order of spins or orbitals brings, so the crystal may be unstable against one.", "The values with spin–orbit coupling rest on a further run, with no atom moved and the spins started along c. All the others leave it out. With Pa to Cm we haven't tested the coupling's effect on the formation energy against measurement, and it can differ much between functionals and between programs.", "The hull is built from a list of measured and predicted phases of these elements, in the same method. Most of those were relaxed by a learned potential and then loosely by DFT, which in a few left the potential's cell as it was.", "In our tests the cohesive energies of Th to Cm missed by up to 1 eV per atom.", "A label such as Pa1 counts that element's sites, in the structure's order.", "The formation energy is relative to fcc Ce, tetragonal Pa and O₂ molecules.", "Our list of phases has no other structure of this formula, so none was compared.", "Few compounds of Pa have been made, so a missing competing phase is likelier than usual.", "r²SCAN leaves the 4f electron of trivalent Ce at the Fermi level, which can make an insulator a metal. A partly filled 4f shell has several states in r²SCAN, and a calculation can end in one that is up to 0.1 eV per atom above the lowest.", "A partly filled 5f shell has several states in r²SCAN, and a calculation can end in one that is up to 0.1 eV per atom above the lowest, with another gap and another ranking of the magnetic orders.", "The moments on protactinium are the spins alone, without the orbital moment, which opposes the spin and is usually as large or larger. The real moments on protactinium, and their order, may be quite different, or they may vanish.", "Protactinium has no stable isotope, so this crystal is radioactive.", "r²SCAN can give a metal moments that are too large, or that the real one lacks, and can choose the wrong order.", "The moment on Ce is the spin alone, without the orbital moment, which opposes the spin and is usually larger."], "caution": "Some of these results are doubtful; see the notes after them.", "values": {"formation_energy_eV_per_atom": -3.868, "energy_above_hull_meV_per_atom": 0, "cohesive_energy_eV_per_atom": 7.81, "band_gap_eV": 0.0, "states_at_fermi_level_per_eV_per_atom": 0.16, "unenhanced_sommerfeld_coefficient_mJ_per_K2_per_mol_of_atoms": 0.38, "density_g_per_cm3": 10.23, "volume_Å3_per_atom": 13.74, "magnetic_order": "ferrimagnetic", "kind_of_order_is_decided_in_this_method": false, "net_moment_μB_per_formula_unit": 7.0, "formation_energy_with_spin_orbit_eV_per_atom": -3.882, "band_gap_with_spin_orbit_eV": 0.0, "states_at_fermi_level_with_spin_orbit_per_eV_per_atom": 0.93, "dimensions_of_bonding": 3, "is_polar": false, "nearest_neighbours_Å": {"Pa–O": 2.32, "Ce–O": 2.45}, "neighbours": {"Ce": "8 O at 2.45 to 2.48 Å [CeO₈ cube]", "Pa1, Pa2, Pa3, Pa4 and Pa5": "8 O at 2.32 to 2.41 Å [PaO₈ cube]", "O1, O2, O6 and O8": "3 Pa at 2.32 to 2.37 Å and 1 Ce at 2.45 to 2.48 Å", "O3, O4, O5, O7, O9 and O10": "4 Pa at 2.33 to 2.41 Å"}, "shortest_distances_of_other_pairs_Å": {"Pa–Pa": 3.86, "Ce–Pa": 3.87}, "lowest_mixture_of_other_formulas": [{"formula": "Ce2Pa11O26", "space_group": "P-1", "share_of_atoms": 0.65, "formation_energy_eV_per_atom": -3.886, "structure_is_by_analogy": true}, {"formula": "PaO2", "space_group": "Fm-3m", "share_of_atoms": 0.35, "formation_energy_eV_per_atom": -3.833, "structure_is_from": "the Materials Project"}], "energy_above_that_mixture_meV_per_atom": -1}, "structure": {"cell": {"a": 6.713, "b": 7.762, "c": 8.675, "alpha": 103.13, "beta": 97.47, "gamma": 106.71}, "sites": [["Ce", "1a", 0, 0, 0], ["Pa", "1c", 0, 0.5, 0], ["Pa", "2i", 0.2004, 0.3996, 0.3995], ["Pa", "2i", 0.2004, 0.9006, 0.4004], ["Pa", "2i", 0.3994, 0.3, 0.801], ["Pa", "2i", 0.4, 0.8003, 0.8003], ["O", "2i", 0.051, 0.2349, 0.8456], ["O", "2i", 0.0528, 0.7124, 0.8428], ["O", "2i", 0.1472, 0.1739, 0.5501], ["O", "2i", 0.1512, 0.6749, 0.5438], ["O", "2i", 0.2578, 0.6265, 0.2487], ["O", "2i", 0.2598, 0.1294, 0.2593], ["O", "2i", 0.3531, 0.5745, 0.9504], ["O", "2i", 0.36, 0.0791, 0.9457], ["O", "2i", 0.4476, 0.0266, 0.6476], ["O", "2i", 0.4445, 0.5202, 0.6494]], "relaxed_in": "r²SCAN", "before_relaxation": {"source": "a guess, made by putting other elements into another crystal's structure, and relaxing or resizing it with learned potentials", "space_group": "P-1", "cell": {"a": 6.671, "b": 7.702, "c": 8.612, "alpha": 102.91, "beta": 97.42, "gamma": 106.78}, "sites": [["Ce", "1a", 0, 0, 0], ["Pa", "1c", 0, 0.5, 0], ["Pa", "2i", 0.2004, 0.3999, 0.3994], ["Pa", "2i", 0.201, 0.9003, 0.3995], ["Pa", "2i", 0.3974, 0.2992, 0.7998], ["Pa", "2i", 0.3995, 0.8, 0.8002], ["O", "2i", 0.0488, 0.2325, 0.8447], ["O", "2i", 0.0514, 0.7144, 0.8437], ["O", "2i", 0.1473, 0.1742, 0.5488], ["O", "2i", 0.1503, 0.6742, 0.5467], ["O", "2i", 0.2563, 0.6264, 0.25], ["O", "2i", 0.2608, 0.1298, 0.2579], ["O", "2i", 0.352, 0.5744, 0.9504], ["O", "2i", 0.3602, 0.0779, 0.9467], ["O", "2i", 0.4464, 0.025, 0.6475], ["O", "2i", 0.4457, 0.5221, 0.6488]]}}, "notes_on_the_results": {"notes": ["The states at the Fermi level are averaged over about 0.1 eV. Its bands overlap so little that this average may be what gives it most of them, so they and the Sommerfeld coefficient are only rough.", "Through its 8 O, Ce shares edges with 12 Pa. Through their 8 O, Pa1 and Pa5 each share edges with 2 Ce and 10 Pa. Through their 8 O, Pa2 to Pa4 each share edges with 1 Ce and 11 Pa.", "The relaxed crystal is itself among the listed phases, one built by analogy with a form of CeTh₉O₂₀.", "The magnetic order is undecided, since the lowest states are too close to rank with confidence.", "In its magnetic order, a distortion shifts atoms by up to 0.02 Å, which is averaged out in the structure that is given. Before that averaging, half of Pa4 has 8 O at 2.32 to 2.37 Å and half has 8 O at 2.33 to 2.40 Å; Ce has 8 O at 2.44 to 2.49 Å.", "Any gap is under 0.05 eV, as the valence and conduction bands touch or nearly do. They are at most 0.02 eV apart. r²SCAN puts the filled 5f levels of protactinium too high and the empty ones too low, which can close a gap, and then makes its magnetic order unreliable. Such salts are usually insulators, so the real crystal may well have a gap.", "With spin–orbit coupling it has no gap, as the valence and conduction bands, of both spins together, overlap by at least 0.20 eV. Spin–orbit coupling's change in the states at the Fermi level is so large that it may come from a sharp peak in the density of states, and is then unreliable."]}, "run_times": {"relaxation_and_ground_state": ["The learned potential PET-MAD, first guess at the structure, which DFT may not use (30 atoms): 12 s on 4 vCPUs (Intel Xeon).", "r²SCAN single point, 67 runs: from 14 s (30 atoms, 60 k-points, light settings) to 27 min (30 atoms, 480 k-points, spin-polarised) on 16 vCPUs, summing to 3.0 h.", "r²SCAN relaxation, with its SCF unconverged (30 atoms, 120 k-points, spin-polarised): 9.1 min on 16 vCPUs (Intel Xeon).", "r²SCAN relaxation (30 atoms, 120 k-points, spin-polarised, 8 steps): 49 min on 32 vCPUs (AMD EPYC).", "r²SCAN single point, 4 runs (spin-polarised, light settings): from 6.0 min (30 atoms, 60 k-points) to 18 min (60 atoms, 32 k-points) on 16 vCPUs (Intel Xeon), summing to 40 min.", "r²SCAN single point (60 atoms, 32 k-points, spin-polarised, light settings): 30 min on 32 vCPUs (Intel Xeon).", "r²SCAN relaxation, 2 runs (spin-polarised, 6 steps): 11 min (60 atoms, 60 k-points) and 12 min (30 atoms, 120 k-points) on 16 vCPUs (Intel Xeon).", "r²SCAN single point, with its SCF unconverged, 2 runs (30 atoms, 480 k-points, spin-polarised): 49 to 94 min each on 16 vCPUs (Intel Xeon).", "r²SCAN single point, out of memory (30 atoms, 480 k-points, spin-polarised): 5 s on 32 vCPUs (Intel Xeon).", "r²SCAN single point with band energies, 4 runs (30 atoms, 480 k-points, spin-polarised): from 8.5 min (bands at 60 k-points) to 27 min (bands at 37 k-points) on 16 vCPUs, summing to 72 min.", "r²SCAN single point with density of states (30 atoms, 60 k-points, 480-point k-mesh for the density of states, spin-polarised): 40 min on 16 vCPUs (Intel Xeon).", "r²SCAN+SOC single point with density of states (30 atoms, 60 k-points, 480-point k-mesh for the density of states): 40 min on 16 vCPUs (Intel Xeon).", "r²SCAN+SOC single point with band energies (30 atoms, 60 k-points, bands at 20 k-points): 15 min on 16 vCPUs (Intel Xeon).", "Together these used 192 vCPU-hours."]}}